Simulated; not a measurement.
{"formula": "La2Pd3CuAs4", "space_group": "P-4m2", "property": "electric field gradients and quadrupole couplings", "method": {"name": "r²SCAN", "program": "dft", "known_error": "In our tests on 74 crystals, 83 quadrupole couplings of various elements lay typically 10% from the measured ones, and within 25% four times in five, though small ones can be far off."}, "notes": ["The gradients are for atoms at rest. Vzz is the tensor's principal value of largest size. A coupling is the size of eQVzz/h, for the isotope's tabulated quadrupole moment Q (Stone, IAEA, INDC(NDS)-0833, 2021). A site's number counts its element's sites in the structure's order."], "caution": "Some of these results are doubtful; see the notes after them.", "values": {"sites": {"La": {"Vzz_1e21_V_per_m2": 0.99, "asymmetry": 0.85, "isotope": "139La", "quadrupole_coupling_size_MHz": 4.95, "highest_NQR_line_MHz": 0.978}, "Pd1": {"Vzz_1e21_V_per_m2": null}, "Pd2": {"Vzz_1e21_V_per_m2": null}, "Cu": {"Vzz_1e21_V_per_m2": 0.54, "asymmetry": 0.0, "Vzz_axis": "along c", "isotope": "63Cu", "quadrupole_coupling_size_MHz": 2.89, "highest_NQR_line_MHz": 1.44}, "As1": {"Vzz_1e21_V_per_m2": -11.5, "asymmetry": 0.0, "isotope": "75As", "quadrupole_coupling_size_MHz": 86.4, "highest_NQR_line_MHz": 43.2}, "As2": {"Vzz_1e21_V_per_m2": -11.5, "asymmetry": 0.0, "isotope": "75As", "quadrupole_coupling_size_MHz": 86.5, "highest_NQR_line_MHz": 43.2}, "As3": {"Vzz_1e21_V_per_m2": -2.07, "asymmetry": 0.61, "isotope": "75As", "quadrupole_coupling_size_MHz": 15.6, "highest_NQR_line_MHz": 8.28}}}, "structure": {"cell": {"a": 4.445, "c": 9.855}, "sites": [["La", "2g", 0, 0.5, 0.2496], ["Pd", "1a", 0, 0, 0], ["Pd", "2g", 0, 0.5, 0.6183], ["Cu", "1b", 0.5, 0.5, 0], ["As", "1c", 0.5, 0.5, 0.5], ["As", "1d", 0, 0, 0.5], ["As", "2g", 0, 0.5, 0.8713]], "relaxed_in": "r²SCAN", "starting_structure": "a calculated one from the Alexandria database"}, "ground_state": {"method": "r²SCAN", "program": "dft", "energy_above_hull_meV_per_atom": 20, "magnetic_order": "none"}, "notes_on_the_results": {"notes": ["In 10²¹ V/m², Vzz comes out as +0.4 (asymmetry 0.00) at Pd1 and −1.88 (asymmetry 0.58) at Pd2. That isn't given as a value, since it's what is left of large parts that cancel, on which our codes have disagreed.", "By Löwdin's projections, Cu's d orbitals hold 9.74 electrons, and dxy + dx²−y² − (dxz + dyz)/2 − dz² is +0.01, with z along the axis of Vzz. These counts move charge from anions to cations, so they compare only between sites with like neighbours, and to about 0.03 electron. A positive imbalance makes Vzz more positive, but uneven p orbitals, which aren't counted, often outweigh it.", "At La, As1, As2 and As3, a coarser mesh of k-points may change the gradient by up to a quarter, or by 0.04 × 10²¹ V/m² where it is small.", "Where the asymmetry is near 1, Vzz's sign and axis say little."]}, "run_times": {"this_property": ["r²SCAN single point with electric field gradients (10 atoms, 1,944 k-points): 43 s on 16 vCPUs (AMD EPYC).", "r²SCAN single point with electric field gradients (10 atoms, 968 k-points): 82 s on 4 vCPUs (AMD EPYC).", "r²SCAN single point (10 atoms, 486 k-points): 68 s on 4 vCPUs (AMD EPYC).", "Together these used 21 vCPU-minutes."]}}